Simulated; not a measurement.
{"material": "amorphous As₃₉Se₄₈Te₁₃", "family": "infrared chalcogenide glasses", "design": {"base": "Se", "second": "As", "second_percent": 39, "third": "Te", "third_percent": 13, "fourth": null, "fourth_percent": 0}, "nominal_atomic_percent": {"As": 39.0, "Se": 48.0, "Te": 13.0}, "method": "One cell of this glass, which learned potentials quenched from the melt and DFT then relaxed. One cell's values scatter about the glass's. The melts were cooled under a load, which was chosen to bring six trial glasses near their measured densities. So fast a quench leaves more disorder than a real glass has, and the composition may really crystallise or unmix. VASP then calculated the cells in r²SCAN+rVV10 at one k-point, without spin. A cell counts as relaxed if no force is over 0.15 eV/Å. A learned potential proposes how the ions follow a strain or a field, and directions in which it slides are pinned. That can leave one cell's modulus a fifth too high. The moduli are Voigt's averages, an upper bound. Neighbours are counted within 0.4 Å of the sum of their covalent radii but not across four-membered rings, and their means are over the atoms. The mean bond length averages each kind of bond's median. The formation energy is from the elements' crystals and molecules, whose runs had their own cutoff and k-meshes, with no correction. The electrons' responses are plain r²SCAN's. The spectrum is of independent electrons on a finer mesh, with the empty bands raised by HSE06's shift. Tauc's line is fitted where α is 100,000 to 400,000 per cm. The index is at 1550 nm, from that spectrum alone. The index leaves out the defects' absorption, below the Tauc gap or under 0.25 eV in r²SCAN. A nearly gapless cell's index can be a fifth from the others'.", "check_against_measurements": {"summary": "Against measurements on chalcogenide films and glasses, this method's mean error, and its root-mean-square error in a change, were: density 3% low and 4% (32 cases, and 1 with no value); Young's modulus 14% low and 20% (32 cases); index 7% high and 11% (18 cases); dielectric constant κ 4% high and 24% (8 cases, and 2 with no value); Tauc gap 22% low and 29% (27 cases). Over amorphous materials of all sorts, they were 1% high and 2% for 50 bond lengths, and 1% high and 13% for 53 coordination numbers. Between like materials the Tauc gap did no better than predicting no change. There were too few cases to judge dielectric constant κ. No formation energy or thermal conductivity was compared.", "properties": {"density": {"bar": "met", "least_change_taken_as_resolved": "10%"}, "Young's modulus": {"bar": "missed, with an error in a change of 20%, against a bar of 13% and 44% for predicting no change", "least_change_taken_as_resolved": "22%"}, "refractive index": {"bar": "missed, with an error in a change of 11%, against a bar of 3.5% and 22% for predicting no change", "least_change_taken_as_resolved": "13%"}, "mean bond length": {"bar": "missed, with an error in a change of 2.7% among films, against a bar of 2% and 22% for predicting no change", "least_change_taken_as_resolved": "4%"}, "mean coordination number": {"bar": "missed, with an error in a change of 13% (15% among films), against a bar of 10% and 69% for predicting no change", "least_change_taken_as_resolved": "17%"}}, "failed": {"Tauc gap, between like materials": "an error in a change of 29%, against a bar of 9% and 24% for predicting no change"}}, "atoms_in_the_cell": {"As": 38, "Se": 47, "Te": 13}, "density_g_per_cm3": 4.591, "youngs_modulus_gpa": 12.888, "mean_coordination": 2.388, "mean_bond_length_angstrom": 2.482, "formation_energy_ev_per_atom": 0.003, "bulk_modulus_gpa": 12.814, "shear_modulus_gpa": 4.836, "failures": [], "structure_from_the_learned_potential": {"cubic_cell_side_angstrom": 14.35, "positions_angstrom": {"As": [[6.847, 8.619, 11.291], [8.832, 8.286, 4.934], [4.714, 11.264, 9.172], [8.932, 1.474, 2.915], [2.653, 6.446, 4.494], [2.795, 5.136, 7.95], [0.02, 2.093, 4.257], [10.329, 4.01, 11.046], [13.321, 11.624, 3.754], [11.791, 7.457, 10.578], [14.191, 4.297, 5.39], [0.051, 2.843, 14.107], [10.059, 2.421, 7.504], [12.093, 1.094, 4.639], [12.143, 4.704, 8.361], [5.468, 14.226, 9.099], [5.547, 3.646, 9.865], [5.422, 12.57, 5.795], [6.726, 12.08, 12.929], [13.932, 8.427, 5.183], [1.554, 9.751, 8.824], [3.487, 4.013, 14.33], [11.989, 9.069, 1.438], [9.802, 10.306, 1.207], [5.614, 2.812, 2.134], [11.772, 5.366, 13.978], [13.674, 12.21, 10.347], [8.795, 7.485, 14.074], [14.191, 0.23, 9.846], [2.424, 8.558, 12.164], [8.271, 4.788, 5.372], [11.29, 12.89, 10.316], [0.755, 1.189, 6.452], [1.366, 8.918, 1.023], [7.89, 13.975, 9.831], [10.236, 10.137, 12.455], [5.05, 0.722, 11.444], [7.952, 12.827, 1.873]], "Se": [[5.805, 9.844, 13.101], [0.491, 6.894, 3.474], [10.139, 6.271, 4.944], [11.1, 3.172, 5.416], [0.895, 10.273, 4.324], [3.899, 11.072, 6.879], [2.058, 2.288, 0.926], [12.168, 7.111, 8.177], [10.268, 6.333, 1.229], [9.403, 8.943, 7.233], [9.653, 6.343, 10.996], [3.948, 14.219, 4.718], [1.354, 7.066, 13.779], [4.505, 4.955, 2.014], [0.512, 8.509, 10.607], [2.466, 7.232, 6.826], [12.021, 0.819, 10.711], [1.263, 0.57, 11.803], [8.582, 4.261, 7.794], [2.222, 4.099, 4.922], [7.607, 11.721, 10.721], [11.853, 9.106, 4.311], [13.094, 11.265, 1.4], [0.502, 13.548, 3.176], [1.873, 10.472, 13.559], [10.771, 9.625, 10.13], [8.393, 0.864, 6.573], [9.715, 11.694, 3.158], [4.524, 13.016, 12.544], [5.321, 2.0, 8.074], [10.506, 3.416, 13.358], [9.168, 0.325, 0.807], [3.324, 3.421, 10.93], [12.702, 4.356, 10.686], [8.054, 8.721, 1.711], [12.22, 9.038, 13.273], [7.882, 3.566, 2.275], [10.829, 12.471, 12.642], [7.436, 0.964, 11.784], [14.296, 3.829, 7.783], [5.199, 5.391, 8.277], [3.649, 8.598, 1.799], [7.055, 0.033, 3.471], [2.558, 11.386, 10.286], [5.405, 2.561, 14.072], [7.276, 5.654, 13.945], [12.953, 0.106, 6.686]], "Te": [[1.706, 13.244, 5.458], [13.854, 11.166, 7.949], [5.287, 8.692, 9.136], [0.27, 13.313, 13.505], [13.158, 4.294, 1.591], [9.716, 13.054, 6.284], [2.078, 5.647, 10.493], [5.615, 6.433, 12.131], [4.12, 11.109, 1.944], [7.93, 10.983, 7.264], [6.637, 6.856, 5.341], [6.081, 10.857, 3.855], [13.025, 0.793, 0.558]]}}, "structure_relaxed_by_dft": {"cubic_cell_side_angstrom": 14.377, "positions_angstrom": {"As": [[6.821, 8.584, 11.305], [8.839, 8.332, 4.848], [4.947, 11.102, 8.767], [9.012, 1.546, 3.0], [2.541, 6.389, 4.579], [2.633, 5.087, 7.984], [14.253, 2.072, 4.288], [10.381, 4.034, 11.087], [13.25, 11.708, 3.554], [11.837, 7.505, 10.582], [14.175, 4.235, 5.536], [0.121, 2.872, 0.085], [9.868, 2.361, 7.591], [11.989, 1.079, 4.78], [12.184, 4.786, 8.492], [5.231, 14.174, 9.602], [5.459, 3.55, 9.681], [5.417, 12.42, 5.64], [6.653, 11.995, 13.05], [14.008, 8.6, 5.077], [1.774, 9.77, 8.906], [3.488, 4.062, 0.178], [11.977, 9.134, 1.337], [9.76, 10.314, 1.129], [5.758, 3.0, 2.307], [11.857, 5.303, 14.133], [13.854, 12.315, 10.374], [8.789, 7.485, 14.013], [14.297, 0.299, 9.759], [2.484, 8.597, 12.338], [8.254, 4.841, 5.371], [11.435, 12.957, 10.268], [0.732, 1.084, 6.396], [1.242, 8.736, 1.153], [7.703, 14.043, 10.034], [10.206, 10.172, 12.396], [5.005, 0.807, 11.9], [8.182, 12.96, 1.749]], "Se": [[5.703, 9.76, 13.108], [0.358, 6.784, 3.567], [10.154, 6.315, 5.057], [11.051, 3.171, 5.606], [0.874, 10.361, 3.972], [3.916, 10.761, 6.545], [2.081, 2.451, 1.361], [12.536, 7.161, 8.242], [10.297, 6.441, 1.214], [9.451, 9.085, 7.11], [9.696, 6.372, 10.889], [3.963, 14.15, 4.636], [1.4, 6.967, 13.811], [4.619, 5.143, 2.067], [0.614, 8.73, 10.752], [2.219, 7.191, 6.887], [12.142, 0.845, 10.722], [1.459, 0.84, 11.587], [8.453, 4.253, 7.807], [2.178, 4.033, 5.044], [7.4, 11.712, 10.762], [11.907, 9.271, 4.27], [13.006, 11.368, 1.194], [0.455, 13.672, 3.03], [1.785, 10.415, 13.831], [10.769, 9.634, 10.074], [8.217, 0.881, 6.549], [9.743, 11.621, 3.145], [4.479, 13.109, 12.999], [4.916, 1.694, 8.207], [10.497, 3.464, 13.412], [9.587, 0.425, 0.946], [3.311, 3.561, 10.916], [12.749, 4.386, 10.814], [8.012, 8.712, 1.622], [12.193, 9.082, 13.215], [8.06, 3.667, 2.255], [10.876, 12.512, 12.57], [7.434, 0.831, 12.124], [14.215, 3.64, 7.905], [5.072, 5.209, 8.015], [3.517, 8.587, 2.098], [7.055, 0.087, 3.25], [2.973, 11.426, 10.188], [5.441, 2.639, 14.304], [7.365, 5.585, 13.842], [12.931, 0.051, 6.753]], "Te": [[1.702, 13.207, 5.287], [14.136, 11.225, 8.011], [5.338, 8.537, 9.095], [0.853, 13.55, 13.397], [12.838, 3.999, 1.821], [9.693, 13.262, 5.999], [2.138, 5.827, 10.51], [5.624, 6.376, 12.085], [4.059, 11.07, 1.693], [8.103, 11.198, 7.258], [6.634, 6.909, 5.288], [6.16, 11.032, 3.489], [13.265, 0.587, 0.39]]}}, "run_times": ["melt and quench on a learned NEP in LAMMPS, and an anneal on PET-MAD-S 1.6, 6 runs (98 to 102 atoms): 1,443 to 1,815 s each on 4 vCPUs (AMD EPYC).", "r²SCAN+rVV10 relaxation in VASP, 6 runs (98 to 102 atoms): 626 to 2,732 s each on 16 vCPUs (AMD EPYC, Intel Xeon).", "r²SCAN response to a field in VASP, 4 runs (98 to 102 atoms): 1,157 to 2,271 s each on 16 vCPUs (AMD EPYC, Intel Xeon).", "r²SCAN+rVV10 force constants in VASP, 4 runs (98 to 102 atoms): 643 to 824 s each on 16 vCPUs (AMD EPYC).", "r²SCAN+rVV10 elastic constants in VASP, 6 runs (98 to 102 atoms): 636 to 1,210 s each on 16 vCPUs (AMD EPYC, Intel Xeon).", "HSE06 levels in VASP, 4 runs (98 to 102 atoms): 151 to 249 s each on 16 vCPUs (AMD EPYC).", "r²SCAN optical spectrum in VASP, 4 runs (98 to 102 atoms): 483 to 1,073 s each on 16 vCPUs (AMD EPYC, Intel Xeon)."]}